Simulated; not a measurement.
{"formula": "SnSe", "space_group": "Pnma", "property": "point defect", "of": {"defect": "interstitial H"}, "method": {"name": "r²SCAN+rVV10 supercell at one k-point, searched from several starting structures in PBEsol, corrected for its size, and set against HSE06's band edges, with the energies of the states that are stable or nearly so from a larger supercell of 96 atoms", "program": "VASP 6.6.1, with our DFT code for the band edges and the permittivity, and pydefect 0.10.1 for the correction", "known_error": "Hydrogen's levels were 0.07 eV from measured ones on average in eight semiconductors; formation energies were 0.5 eV off for Schottky and Frenkel pairs, nearly all in halides, and a like calculation of neutral oxygen vacancies was 0.8 eV off; those tests had no larger supercell."}, "notes": ["Charges from +1 to −1 were calculated, in a supercell of 48 atoms whose images lie 10.0 Å apart. There, at one mean-value k-point, away from Γ, VASP relaxed 28 defect structures with PBEsol, and then, with r²SCAN+rVV10, the best at each charge that the defect held. A relaxation stops, often at its first step in the second functional, once it is predicted to gain under 4 meV more in the first or 8 meV in the second, and that gain is counted. One that runs out of steps may have up to 50 meV left. The size correction (after Kumagai and Oba) uses a static permittivity of 26 to 37 by axis.", "H₂ is taken as no richer than at 1000 K and 1 bar, and all else is at 0 K.", "Only the nearest neighbours are listed, so longer bonds may be left out."], "caution": "The crystal's structure or ground state is in some doubt; see the notes after the results.", "structure": {"cell": {"a": 11.528, "b": 4.121, "c": 4.577}, "sites": [["Sn", "4c", 0.1179, 0.25, 0.1162], ["Se", "4c", 0.3536, 0.25, 0.0145]], "relaxed_in": "r²SCAN+rVV10", "starting_structure": "a calculated one from the Materials Project"}, "values": {"host_band_gap_eV": 1.04, "stable_charges": [1, -1], "transition_levels": [{"charges": "+1/-1", "above_valence_band_eV": 0.92, "below_conduction_band_eV": 0.12}], "formation_energy_with_fermi_level_at_valence_band_top_eV": {"+1": 1.03, "-1": 2.88}, "formation_energy_with_fermi_level_in_mid_gap_eV": 1.55, "growth_for_these_energies": {"favours_the_defect": "most", "chemical_potentials_from_elements_at_0_K_eV": {"H": -0.71}, "in_equilibrium_with": ["H₂ gas at 1000 K and 1 bar"]}}, "ground_state": {"method": "r²SCAN+rVV10", "program": "our DFT code", "energy_above_hull_meV_per_atom": 0, "magnetic_order": "none"}, "notes_on_the_results": {"notes": ["Aligned by the mean electrostatic potential, HSE06's valence-band top lies 0.12 eV below r²SCAN+rVV10's, and its conduction-band bottom 0.06 eV above r²SCAN+rVV10's, whose gap is 0.87 eV with the supercell's settings. These values leave out spin–orbit coupling, which narrows the ground state's gap by 0.03 eV. Unless it is said below, a deep level stays put while those edges move, so its depth changes by that edge's shift.", "With r²SCAN+rVV10, VASP also relaxed the states that are stable or nearly so in a larger supercell, of 96 atoms whose images lie 14.7 Å apart, and corrected them likewise. That changed their energies by 0.00 eV at +1, +0.08 eV at 0 and +0.22 eV at −1. The results include those changes, while the structures and any other state's energy are the first cell's. Counting from the valence-band top, the first cell alone gave (+1/−1) at 0.81 eV. A still larger cell might move (+1/−1) by up to as much again, either way.", "The level (+1/−1) takes more than one electron at once (negative U), and there the charge 0 lies 0.12 eV higher by a hydrogen-like estimate.", "At a charge of +1, it has 1 Se at 1.49 Å. At a charge of −1, it has 2 Sn at 1.91 to 1.98 Å.", "The remaining notes are on the crystal's structure and ground state.", "At its size, the gap in r²SCAN+rVV10 is typically 20 to 40% too narrow, by our tests, and can be under half the real one."]}, "run_times": {"this_property": ["Our DFT code, r²SCAN single point, 2 runs (8 atoms): 13 s (192 k-points) and 19 s (48 k-points) on 4 vCPUs.", "Our DFT code, r²SCAN single point with band energies, 4 runs (8 atoms): from 7 s (96 k-points, bands at 4 k-points) to 11 s (48 k-points, bands at 50 k-points) on 4 vCPUs, summing to 35 s.", "Our DFT code, HSE06 single point with band energies (8 atoms, 72 k-points, bands at 7 k-points): 93 s on 16 vCPUs (AMD EPYC).", "Our DFT code, r²SCAN DFPT Γ-point phonons, permittivity and Born charges with their ground state (8 atoms, 100 k-points, 440-point k-mesh for the density and further k-points of its own for the field's response): 1.7 min on 16 vCPUs (AMD EPYC).", "pydefect, finite-size charge corrections, 28 runs: 2 to 3 s each on 4 vCPUs, summing to 63 s.", "Its runs, timed or not, include those on the perfect crystal, and any on an element, but not those behind its hull of competing phases."]}}